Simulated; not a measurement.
{"formula": "In4Sn4Bi3", "space_group": "P-1", "property": "orbital make-up of the electronic states", "method": {"name": "r²SCAN+rVV10, with Löwdin's projections of the states", "program": "our DFT code", "known_error": "In our tests on 61 crystals, our DFT code and VASP agreed within 0.05 eV on a centre and 1 point on a share nine times in ten, but another choice of orbitals often changes a share by 10 to 60% of itself, and typically moves a centre by 0.1 eV, or by 0.3 for an early metal's d and 0.7 for a metal's p."}, "notes": ["Our DFT code projects the states on free atoms' orbitals, made orthogonal by Löwdin's method, and our own script averages over energy, so counts and shares are approximate.", "A shell's centre is the mean energy of the middle 80% of its filled states, over all its element's atoms, and its marks are the means around their 10% and 90% points. Its count includes its share of the bonds, so a formally empty shell has one too.", "Energies are from the Fermi level, and states are counted down to −17 eV. A shell may have gaps between its marks, so its centre is a mean and needn't be a level. Weight in a distant band can pull a mark far out, and the centre too.", "Densities of states are of both spins, and are converged to about 5%, except beside narrow peaks and in dips. Those at the Fermi level are averaged over about 0.1 eV, so beside a steep edge they take in its tail.", "The rest of the states lies in shells that aren't named, such as most elements' outer s, or in no orbital, as between the atoms.", "These states are calculated without spin–orbit coupling, which would split Bi 6p, In 5p and Sn 5p."], "caution": "The crystal's structure or ground state is in some doubt; see the notes after the results.", "values": {"filled_shells": {"In 5s": {"electrons_per_atom": 1.3, "centre_eV": -4.99, "lower_mark_eV": -8.5, "upper_mark_eV": -1.4}, "In 5p": {"electrons_per_atom": 1.8, "centre_eV": -3.68, "lower_mark_eV": null, "upper_mark_eV": -0.6}, "Sn 5s": {"electrons_per_atom": 1.5, "centre_eV": -6.84, "lower_mark_eV": -9.6, "upper_mark_eV": -2.3}, "Sn 5p": {"electrons_per_atom": 2.4, "centre_eV": -3.05, "lower_mark_eV": -8.2, "upper_mark_eV": -0.6}, "Bi 6s": {"electrons_per_atom": 1.8, "centre_eV": -10.88, "lower_mark_eV": -12.5, "upper_mark_eV": -5.1}, "Bi 6p": {"electrons_per_atom": 3.1, "centre_eV": -2.91, "lower_mark_eV": -7.0, "upper_mark_eV": -0.7}}, "states_at_the_fermi_level_per_eV_per_atom": 0.47, "mean_states_per_eV_per_atom_in_ranges_from_the_fermi_level": {"−1.5 to 0 eV": 0.48, "−0.3 to 0 eV": 0.45, "0 to 0.3 eV": 0.5, "0 to 1.5 eV": 0.49}, "shares_at_the_fermi_level_percent": {"Sn 5p": 33, "In 5p": 25, "Bi 6p": 23, "In 5s": 7, "Sn 5s": 6, "Bi 6s": 3, "the rest": 3}, "states_at_the_fermi_level_per_eV_per_atom_of_its_element": {"In 5s": 0.095, "In 5p": 0.33, "Sn 5s": 0.08, "Sn 5p": 0.43, "Bi 6s": 0.051, "Bi 6p": 0.39}}, "structure": {"cell": {"a": 3.285, "b": 6.423, "c": 14.923, "alpha": 84.24, "beta": 95.89, "gamma": 89.53}, "sites": [["In", "2i", 0.1836, 0.4673, 0.367], ["In", "2i", 0.4497, 0.6262, 0.9101], ["Sn", "2i", -0.0913, 0.2812, 0.8143], ["Sn", "2i", 0.2691, 0.1798, 0.54], ["Bi", "1a", 0, 0, 0], ["Bi", "2i", 0.3592, 0.9056, 0.7258]], "relaxed_in": "r²SCAN+rVV10", "starting_structure": "a calculated one from the Alexandria database"}, "ground_state": {"method": "r²SCAN+rVV10", "program": "our DFT code", "energy_above_hull_meV_per_atom": 69, "magnetic_order": "none"}, "notes_on_the_results": {"notes": ["Part of In 5p lies far down, among the s bands, which pull its lower mark down to −9.9 eV, so that isn't given as a value.", "Within 1.5 eV of the Fermi level the density of states, per eV and atom and averaged over about 0.1 eV, is highest (0.56) at the lower end of that range. Within 1.5 eV of the Fermi level it is lowest (0.43) at −0.25 eV.", "The remaining notes are on the crystal's structure and ground state.", "The crystal's relaxation moved far from the starting structure."]}, "run_times": {"this_property": ["Our DFT code, r²SCAN+rVV10 single point with density of states (11 atoms, 198 k-points, 1,100-point k-mesh for the density of states): 78 s on 16 vCPUs (AMD EPYC)."]}}